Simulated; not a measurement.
{"series": "As on O's site in MgO, at each charge, as a scatterer of heat", "what_changes": "the charge", "about": "These values are gathered from the members' own records, and the series may have further members that aren't given here. A pair of members is compared in the methods that have both. The methods disagree on it if two put it in opposite orders, each by more than any stated margin, and it's otherwise too close to tell if one is within that margin. Signs are counted likewise. A percentage is null where the mean size is within the margin. Agreement between methods doesn't show that they're right.", "quantities": [{"quantity": "the thermal resistivity that 1e20 defects per cm³ add at 300 K, in m K/kW", "methods_and_checks": ["Each value is from VASP's force constants in that method, our T-matrix for one defect, and phono3py's Boltzmann equation, with our own sum over the three lowest branches. HSE06 and PBEsol take part of their force constants from r²SCAN, so the three aren't independent. Scattering by free carriers is left out, and for dopants that give them the measured added resistivity is typically four times r²SCAN's. For other impurities r²SCAN's is typically off by a factor of 1.6, either way. Both missed our pass mark of 1.5. Defects nearly always lower the conductivity, so the tally of signs says little here."], "members": [{"member": "a charge of +1", "r²SCAN": 12.6, "HSE06": 12.4}, {"member": "a charge of 0", "r²SCAN": 13.5, "HSE06": 13.4, "PBEsol": 14.3}, {"member": "a charge of −1", "r²SCAN": 10.9, "HSE06": 10.9, "PBEsol": 11.6}], "agreement": {"all methods": {"on_each_member's_sign": {"agree": 3, "disagree": 0}, "on_each_pair's_order": {"agree": 3, "disagree": 0}}, "HSE06 against r²SCAN": {"on_each_member's_sign": {"agree": 3, "disagree": 0}, "on_each_pair's_order": {"agree": 3, "disagree": 0}, "mean_difference": -0.1, "mean_absolute_difference_as_percent_of_the_mean_size": 0.8, "mean_absolute_difference_in_changes_between_members_as_percent_of_their_mean_size": 7.7}, "PBEsol against r²SCAN": {"on_each_member's_sign": {"agree": 2, "disagree": 0}, "on_each_pair's_order": {"agree": 1, "disagree": 0}, "mean_difference": 0.75, "mean_absolute_difference_as_percent_of_the_mean_size": 6.1, "mean_absolute_difference_in_changes_between_members_as_percent_of_their_mean_size": 3.8}}}, {"quantity": "the fall in the conductivity, as a mean over directions, at 300 K with 1e20 defects per cm³, in per cent", "methods_and_checks": ["Each value is from VASP's force constants in that method, our T-matrix for one defect, and phono3py's Boltzmann equation, with our own sum over the three lowest branches. HSE06 and PBEsol take part of their force constants from r²SCAN, so the three aren't independent. Scattering by free carriers is left out, and for dopants that give them the measured added resistivity is typically four times r²SCAN's. For other impurities r²SCAN's is typically off by a factor of 1.6, either way. Both missed our pass mark of 1.5. Defects nearly always lower the conductivity, so the tally of signs says little here."], "members": [{"member": "a charge of +1", "r²SCAN": 38.8, "HSE06": 38.8}, {"member": "a charge of 0", "r²SCAN": 40.4, "HSE06": 40.8, "PBEsol": 42.0}, {"member": "a charge of −1", "r²SCAN": 35.5, "HSE06": 35.8, "PBEsol": 37.0}], "agreement": {"margin": 1.0, "all methods": {"on_each_member's_sign": {"agree": 3, "disagree": 0}, "on_each_pair's_order": {"agree": 3, "disagree": 0}}, "HSE06 against r²SCAN": {"on_each_member's_sign": {"agree": 3, "disagree": 0}, "on_each_pair's_order": {"agree": 3, "disagree": 0}, "mean_difference": 0.233, "mean_absolute_difference_as_percent_of_the_mean_size": 0.6, "mean_absolute_difference_in_changes_between_members_as_percent_of_their_mean_size": 8.2}, "PBEsol against r²SCAN": {"on_each_member's_sign": {"agree": 2, "disagree": 0}, "on_each_pair's_order": {"agree": 1, "disagree": 0}, "mean_difference": 1.55, "mean_absolute_difference_as_percent_of_the_mean_size": 4.1, "mean_absolute_difference_in_changes_between_members_as_percent_of_their_mean_size": 2.0}}}, {"quantity": "the guest's mean stiffness against being moved alone, as a change in per cent from that of the atom that it replaces", "methods_and_checks": ["Each value is from VASP's force constants in that method, our T-matrix for one defect, and phono3py's Boltzmann equation, with our own sum over the three lowest branches. HSE06 and PBEsol take part of their force constants from r²SCAN, so the three aren't independent. Scattering by free carriers is left out, and for dopants that give them the measured added resistivity is typically four times r²SCAN's. For other impurities r²SCAN's is typically off by a factor of 1.6, either way. Both missed our pass mark of 1.5."], "members": [{"member": "a charge of +1", "r²SCAN": 39.0, "HSE06": 34.0}, {"member": "a charge of 0", "r²SCAN": 72.0, "HSE06": 66.0, "PBEsol": 70.0}, {"member": "a charge of −1", "r²SCAN": 104.0, "HSE06": 101.0, "PBEsol": 104.0}], "agreement": {"margin": 2.0, "all methods": {"on_each_member's_sign": {"agree": 3, "disagree": 0}, "on_each_pair's_order": {"agree": 3, "disagree": 0}}, "HSE06 against r²SCAN": {"on_each_member's_sign": {"agree": 3, "disagree": 0}, "on_each_pair's_order": {"agree": 3, "disagree": 0}, "mean_difference": -4.67, "mean_absolute_difference_as_percent_of_the_mean_size": 6.5, "mean_absolute_difference_in_changes_between_members_as_percent_of_their_mean_size": 4.6}, "PBEsol against r²SCAN": {"on_each_member's_sign": {"agree": 2, "disagree": 0}, "on_each_pair's_order": {"agree": 1, "disagree": 0}, "mean_difference": -1.0, "mean_absolute_difference_as_percent_of_the_mean_size": 1.1, "mean_absolute_difference_in_changes_between_members_as_percent_of_their_mean_size": 6.2}}}]}